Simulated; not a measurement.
{"formula": "Cs2TcCl5F", "space_group": "I4mm", "property": "magnetic ground state among collinear orders", "method": {"name": "r²SCAN+rVV10", "program": "dft", "known_error": "On insulators without a U in our tests, it told rightly whether a magnet has a net moment or is an antiferromagnet in 124 of 135, missed measured ordered moments by 0.4 μB on average, and gave an order to 9 of 22 that really have none. Its competing phases and elements may have used any of our builds. Put on one zero, their energies agreed within 0.13 meV per atom in nine of ten, but about one magnetic run in fifty ended in another state."}, "notes": ["The moments are spins alone, and a site's is that within a sphere whose radius is about 0.4 of its atom's shortest bond. That holds only a third to three quarters of a 4d or 5d ion's spin.", "A label such as Cl1 counts that element's sites, in the structure's order.", "Without a U, the gap in r²SCAN+rVV10 of a compound with moments on an open d shell can be several times too narrow."], "caution": "Some of these results are doubtful; see the notes after them.", "structure": {"cell": {"a": 7.064, "c": 10.214}, "sites": [["Cs", "4b", 0, 0.5, 0], ["Tc", "2a", 0, 0, 0.2494], ["Cl", "2a", 0, 0, 0.0178], ["Cl", "8c", 0.2369, 0.2369, 0.2514], ["F", "2a", 0, 0, 0.4391]], "relaxed_in": "r²SCAN+rVV10", "starting_structure": "a calculated one from the Alexandria database"}, "values": {"magnetic_order": "antiferromagnetic", "kind_of_order_is_decided_in_this_method": true, "net_moment_μB_per_formula_unit": 0.0, "site_moments_μB": {"Tc": [1.62, -1.62], "Cl1": [0.05, -0.05], "Cl2": [0.04, -0.04], "F": [0.1, -0.1]}, "list_of_orders": [{"order": "the ground state's order (spins opposed in all of the Tc–Tc pairs at 7.06 Å and half at 7.14 Å)", "energy_meV_per_magnetic_atom": -4.7}, {"order": "spins opposed in half of the Tc–Tc pairs at 7.06 Å and half at 7.14 Å", "energy_meV_per_magnetic_atom": -2.9}, {"order": "spins opposed in none of the Tc–Tc pairs at 7.06 Å and all at 7.14 Å", "energy_meV_per_magnetic_atom": -2.4}, {"order": "parallel spins", "energy_meV_per_magnetic_atom": 0}]}, "ground_state": {"method": "r²SCAN+rVV10", "program": "dft", "energy_above_hull_meV_per_atom": 22}, "notes_on_the_results": {"notes": ["By their coarse meshes of k-points, the list's energies can be several meV off.", "Spins are opposed in all of the Tc–Tc pairs at 7.06 Å and in half at 7.14 Å. The spins form alternating (110) layers, 5.0 Å apart. With its spins parallel, the net moment is 3.00 μB per formula unit, which counts the spin outside the spheres too.", "This is the lowest state found from five collinear starts. The list's distances and energies, per Tc, are from rougher runs with fewer k-points, on the structure relaxed from parallel spins. With the full k-points, and relaxed only where that promised a gain, this state lies 4.7 meV per Tc below parallel spins. Relaxing this order promised next to no gain, so its structure is the one to which the parallel start relaxed. The list leaves out the state without moments, which lies at +1705."]}}